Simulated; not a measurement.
{"formula": "BaYAgSe3", "space_group": "P2_1/m", "property": "band gap under pressure", "method": {"name": "r²SCAN+rVV10, from cells of slightly less and more volume with the shape and atoms relaxed, at 0 K", "program": "dft", "known_error": "In our tests of r²SCAN on nine mostly stiff crystals without moments, the gap's dE/d ln V was on average 1.0 eV from the measured one and its dE/dP 7 meV per GPa, though a soft crystal's error per GPa can be many times that."}, "notes": ["The remaining notes are on the crystal's structure and ground state.", "r²SCAN+rVV10 puts Cu's and Ag's filled d levels too high, so such a compound's gap is typically 0.6 to 1.1 eV too narrow, and can close."], "values": {"gap_slope_with_pressure_meV_per_GPa": -37.7, "gap_slope_with_log_volume_eV": 1.7, "least_direct_gap_slope_with_log_volume_eV": 1.04, "hydrostatic_bulk_modulus_GPa": 45.2}, "structure": {"cell": {"a": 8.602, "b": 4.232, "c": 9.459, "beta": 105.95}, "sites": [["Ag", "2e", 0.0858, 0.25, 0.0883], ["Ba", "2e", 0.207, 0.25, 0.7493], ["Y", "2e", 0.6787, 0.25, 0.6587], ["Se", "2e", 0.1033, 0.25, 0.3721], ["Se", "2e", 0.5503, 0.25, 0.3448], ["Se", "2e", 0.7471, 0.25, 0.9718]], "relaxed_in": "r²SCAN+rVV10", "starting_structure": "a calculated one from the Alexandria database"}, "ground_state": {"method": "r²SCAN+rVV10", "program": "dft", "energy_above_hull_meV_per_atom": 8, "band_gap_eV": 1.21, "magnetic_order": "none"}, "notes_on_the_results": {"notes": ["With 2% less and more volume (steps of 0.02 in ln V), and the shape and atoms relaxed, the pressure changes by +0.94 and −0.87 GPa, which is a bulk modulus of 45.2 GPa. Each 1% of volume changes a by 0.57%, b by 0.20% and c by 0.21%, and the angles too.", "The r²SCAN+rVV10 gap changes by −35 meV when squeezed and by +33 meV when stretched, so dE/d ln V is 1.70 eV and dE/dP is −37.7 meV per GPa.", "The least direct gap changes by −20 meV when squeezed and by +21 meV when stretched, so its dE/d ln V is 1.04 eV and its dE/dP is −22.9 meV per GPa.", "The remaining notes are on the crystal's structure and ground state.", "The crystal lies 8 meV per atom above another structure of this formula, a measured one (COD 1509225) in space group Cmcm."]}, "run_times": {"this_property": ["r²SCAN+rVV10 relaxation in a fixed cell, 9 runs (12 atoms, 120 k-points): from 19 s (3 steps) to 31 s (5 steps) on 16 vCPUs (AMD EPYC), summing to 3.5 min.", "r²SCAN+rVV10 single point with band energies, 3 runs (12 atoms, 32 k-points, bands at 57 k-points): 11 to 12 s each on 16 vCPUs (AMD EPYC), summing to 34 s.", "Together these used 65 vCPU-minutes."]}}